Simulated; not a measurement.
{"formula": "Tb2Co2Al", "space_group": "Immm", "property": "electric field gradients and quadrupole couplings", "method": {"name": "r²SCAN", "program": "our DFT code", "known_error": "In our tests on 74 crystals, none a known magnet or with a U, 83 quadrupole couplings lay typically 10% from the measured ones, but small ones can be far off, and in four salts with nearly degenerate d orbitals Fe's Mössbauer splittings were mostly 1.6 to 3 times too large."}, "notes": ["The gradients are for atoms at rest. Vzz is the tensor's principal value of largest size. A coupling is the size of eQVzz/h, for the isotope's tabulated quadrupole moment Q (Stone, IAEA, INDC(NDS)-0833, 2021).", "The gradients are those of the magnetic state, whose order, uneven filling of the orbitals or slight distortion can give a site a gradient or an asymmetry that the structure's symmetry forbids. Where it makes a site's atoms differ, the largest is given. An NQR line leaves out the hyperfine field of that order, which would split it.", "In our tests on five metals of lanthanides with 4f in the core, each relaxed in both codes, our DFT code's and VASP's gradients at atoms other than the lanthanide and Pt differed by up to a quarter, and small ones and their asymmetries by more.", "Any hyperfine field from the 4f moments of Tb is left out.", "The remaining notes are on the crystal's structure and ground state.", "Tb is calculated as trivalent, with its 4f electrons held in the core, so their moment and levels are left out. Its PAW file is pslibrary's, regenerated with an added f projector that was set by agreement with VASP.", "r²SCAN puts the magnetic metals Cr, Fe and Co too low in energy beside many of their compounds, so one that has been made can seem unstable, most of all where that element is among its competing phases.", "r²SCAN can give a metal moments that are too large, or that the real one lacks, and can choose the wrong order."], "caution": "Some of these results are doubtful; see the notes after them.", "structure": {"cell": {"a": 4.12, "b": 5.332, "c": 8.542}, "sites": [["Tb", "4i", 0, 0, 0.2951], ["Co", "4g", 0, 0.2876, 0], ["Al", "2b", 0, 0.5, 0.5]], "relaxed_in": "r²SCAN", "starting_structure": "a calculated one from the Materials Project"}, "values": {"sites": {"Tb": {"Vzz_1e21_V_per_m2": null}, "Co": {"Vzz_1e21_V_per_m2": 1.04, "asymmetry": 0.93, "isotope": "59Co", "quadrupole_coupling_size_MHz": 10.6, "highest_NQR_line_MHz": 2.06}, "Al": {"Vzz_1e21_V_per_m2": 2.25, "asymmetry": 0.8, "Vzz_axis": "along c", "isotope": "27Al", "quadrupole_coupling_size_MHz": 7.99, "highest_NQR_line_MHz": 2.18}}}, "ground_state": {"method": "r²SCAN", "program": "our DFT code", "energy_above_hull_meV_per_atom": 12, "magnetic_order_without_4f_moments": "antiferromagnetic"}, "notes_on_the_results": {"notes": ["In 10²¹ V/m², Vzz comes out as −13.3 (asymmetry 0.92) at Tb. That isn't given as a value, since the 4f electrons are frozen as a round shell, which leaves out their own gradient.", "By Löwdin's projections, Al's p orbital along the axis of Vzz holds 0.81 electrons, and the two across it 0.87 each on average. These counts move charge from anions to cations, so they compare only between sites with like neighbours, and to about 0.03 electron. In our tests an imbalance of under 0.2 electron followed the gradient poorly.", "At Co, a coarser mesh of k-points may change the gradient by up to a quarter, or by 0.04 × 10²¹ V/m² where it is small.", "Where the asymmetry is near 1, Vzz's sign and axis say little.", "The remaining notes are on the crystal's structure and ground state.", "In its magnetic order, a distortion strains the crystal by up to 0.4% and shifts atoms by up to 0.02 Å, which is averaged out in the structure that is given."]}, "run_times": {"this_property": ["Our DFT code, r²SCAN single point with electric field gradients, 2 runs (10 atoms, spin-polarised): 53 s (1,024 k-points) and 84 s (2,250 k-points) on 16 vCPUs (AMD EPYC).", "Our DFT code, r²SCAN single point (10 atoms, 512 k-points, spin-polarised): 39 s on 16 vCPUs (AMD EPYC).", "Together these used 47 vCPU-minutes."]}}